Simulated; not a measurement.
{"material": "amorphous Ta₀.₈Y₀.₂O₂.₃ on Si", "family": "amorphous insulators on silicon, germanium and other cubic channels", "design": {"channel": "Si", "host": "Ta", "guest": "Y", "share": 0.2, "nitrogen": 0}, "what": "one cell of amorphous Ta₀.₈Y₀.₂O₂.₃", "formula": "Ta24Y6O69", "method": "Quenched from the melt with the learned potential PET-MAD, which also gave the vibrations, and relaxed with its cell in r²SCAN (our DFT code). The gap with vibrations is from one snapshot, so its difference from the gap at rest is noisy. A gap is at Γ. It passes over one filled level for every 20 anions, and up to as many empty ones that are spread over fewer than ten atoms. The optical permittivity is from r²SCAN in VASP.", "check_against_measurements": {"summary": "This method failed its check, against internal photoemission from one group on 12 channels and photoemission from seven groups on silicon. Between channels, a change in the insulator's conduction edge over the channel's valence edge was 0.68 eV off (root mean square), where 0.5 was allowed and predicting no change gives 0.70. A change of insulator was 0.69 eV off for electrons, against 0.64, and 0.87 for holes, against 0.92. Without silica, both were about twice as far off as predicting no change. Against internal photoemission, the conduction edges of insulators other than silica lay 0.5 eV too low on silicon, on average, and 0.5 eV too high on germanium. Barriers for holes were 0.7 eV too high on average, and Al₂O₃'s and HfO₂'s on silicon 0.9 to 2.3 eV too high. Nine of the alloy channels weren't compared, SiGe among them. The channel's gap, which the barrier for electrons subtracts, is unchecked, as are the density, the permittivity and the bonds.", "properties": {}}, "caveats": ["By our own rule, a cell is partly crystallised if its cations' strongest Bragg peak is over half a perfect crystal's. Glassy ones have 0.15 to 0.4 of it, and some lie between.", "The hybrid's gaps of these glasses can miss those of real films by about 2 eV either way. Silica's is 9.9 eV against a measured 8.9 (Afanas'ev and Stesmans, 2000)."], "quench_ps": 13.8, "partly_crystallised": false, "density_g_cm3": 7.178, "optical_permittivity_zz": 4.03, "gap_ev": {"r2scan": 3.863, "hse06": 4.925, "dielectric_dependent_pbe0": 5.677, "dielectric_dependent_pbe0_with_vibrations": 5.478}, "cations": {"Ta": {"anions_around": 5.875, "median_bond_angstrom": 1.98}, "Y": {"anions_around": 7.333, "median_bond_angstrom": 2.343}}, "largest_force_left_ev_angstrom": 0.052, "structure_from_learned_potential": {"lattice_angstrom": [[11.412, 0.0, 0.0], [0.0, 11.412, 0.0], [0.0, 0.0, 11.412]], "sites_fractional": [["O", 0.5658, 0.8154, 0.0639], ["O", 0.1078, 0.8254, 0.2771], ["O", 0.3956, 0.4222, 0.8635], ["Ta", 0.7208, 0.5516, 0.8778], ["Ta", 0.8087, 0.5058, 0.2489], ["O", 0.1036, 0.3791, 0.4127], ["Y", 0.7593, 0.063, 0.3303], ["Ta", 0.1279, 0.4975, 0.7018], ["O", 0.417, 0.4859, 0.2995], ["O", 0.1215, 0.6574, 0.7513], ["Y", 0.392, 0.0377, 0.2713], ["O", 0.5968, 0.3427, 0.4216], ["O", 0.0008, 0.812, 0.8664], ["Ta", 0.0558, 0.9823, 0.3598], ["O", 0.9147, 0.9074, 0.4154], ["O", 0.832, 0.4106, 0.1106], ["O", 0.2124, 0.9201, 0.4312], ["O", 0.9302, 0.681, 0.4227], ["O", 0.6415, 0.4319, 0.9718], ["O", 0.9533, 0.0579, 0.2519], ["Ta", 0.1717, 0.0848, 0.8535], ["Ta", 0.5286, 0.3555, 0.2685], ["O", 0.7048, 0.6724, 0.4704], ["O", 0.2143, 0.4502, 0.0654], ["O", 0.175, 0.0377, 0.2282], ["O", 0.5688, 0.6666, 0.8697], ["O", 0.2499, 0.6509, 0.2355], ["O", 0.7798, 0.6703, 0.9781], ["Ta", 0.5533, 0.3353, 0.8307], ["O", 0.3343, 0.095, 0.8095], ["Y", 0.9349, 0.2955, 0.7712], ["O", 0.4356, 0.7813, 0.3846], ["Ta", 0.461, 0.7419, 0.9521], ["O", 0.8009, 0.6701, 0.2368], ["Ta", 0.3294, 0.5329, 0.1679], ["Ta", 0.8056, 0.7769, 0.3708], ["Y", 0.0123, 0.4484, 0.0317], ["O", 0.0702, 0.1079, 0.4673], ["O", 0.8513, 0.4556, 0.8644], ["Ta", 0.9191, 0.7654, 0.9996], ["O", 0.9129, 0.2449, 0.9844], ["O", 0.2053, 0.2322, 0.9432], ["Y", 0.4894, 0.2062, 0.5134], ["Ta", 0.1336, 0.2557, 0.5137], ["Ta", 0.3815, 0.6611, 0.6529], ["Ta", 0.7787, 0.2946, 0.4793], ["O", 0.2866, 0.5183, 0.6576], ["O", 0.649, 0.4827, 0.2506], ["O", 0.4067, 0.3656, 0.1232], ["O", 0.6113, 0.4726, 0.7573], ["O", 0.1851, 0.9273, 0.7703], ["O", 0.5983, 0.0334, 0.9712], ["O", 0.154, 0.6357, 0.42], ["O", 0.4599, 0.2292, 0.9473], ["O", 0.9956, 0.5146, 0.2429], ["O", 0.52, 0.2553, 0.698], ["Ta", 0.6669, 0.9426, 0.0984], ["Ta", 0.1679, 0.7863, 0.8431], ["O", 0.0335, 0.1311, 0.7886], ["O", 0.5028, 0.7978, 0.634], ["Y", 0.9385, 0.0573, 0.0616], ["O", 0.6241, 0.2805, 0.1526], ["O", 0.8221, 0.2449, 0.3321], ["O", 0.1285, 0.0127, 0.9935], ["O", 0.4142, 0.6181, 0.0587], ["O", 0.8503, 0.4594, 0.4018], ["O", 0.6959, 0.2448, 0.8763], ["O", 0.4417, 0.2177, 0.3156], ["O", 0.7627, 0.1169, 0.1071], ["O", 0.2892, 0.2287, 0.5093], ["O", 0.3362, 0.7076, 0.8118], ["O", 0.7373, 0.4275, 0.5862], ["O", 0.7671, 0.8847, 0.2333], ["O", 0.7522, 0.6384, 0.725], ["O", 0.6845, 0.891, 0.4441], ["O", 0.6908, 0.1532, 0.4989], ["O", 0.1222, 0.3198, 0.6653], ["Ta", 0.6722, 0.5721, 0.6005], ["Ta", 0.0238, 0.5394, 0.4089], ["O", 0.3555, 0.0348, 0.0735], ["O", 0.317, 0.8564, 0.2209], ["O", 0.9061, 0.2633, 0.5798], ["O", 0.5813, 0.0139, 0.2261], ["Ta", 0.7458, 0.2758, 0.0356], ["O", 0.0088, 0.6335, 0.0259], ["Ta", 0.1803, 0.8983, 0.1339], ["Ta", 0.2536, 0.7695, 0.3729], ["O", 0.0094, 0.8668, 0.0994], ["Ta", 0.3259, 0.3376, 0.9811], ["O", 0.075, 0.4334, 0.8449], ["O", 0.5052, 0.5742, 0.5841], ["O", 0.0153, 0.5125, 0.5859], ["O", 0.2299, 0.7954, 0.998], ["Ta", 0.4386, 0.0509, 0.9373], ["O", 0.4331, 0.8934, 0.8864], ["O", 0.4638, 0.0139, 0.4686], ["O", 0.2917, 0.7371, 0.5483], ["Ta", 0.5271, 0.8652, 0.4879], ["O", 0.8107, 0.9109, 0.0061]]}, "structure_after_r2scan": {"lattice_angstrom": [[11.062, 0.162, 0.218], [0.162, 11.235, 0.928], [0.218, 0.928, 11.213]], "sites_fractional": [["O", 0.5546, 0.8136, 0.0621], ["O", 0.1156, 0.8358, 0.3058], ["O", 0.3935, 0.4391, 0.8737], ["Ta", 0.7222, 0.5635, 0.8552], ["Ta", 0.7897, 0.4989, 0.2399], ["O", 0.1485, 0.3981, 0.41], ["Y", 0.7125, 0.1017, 0.2968], ["Ta", 0.1321, 0.5728, 0.6594], ["O", 0.3868, 0.4514, 0.3187], ["O", 0.1302, 0.7232, 0.7082], ["Y", 0.3916, 0.0334, 0.2642], ["O", 0.5769, 0.3378, 0.4392], ["O", 0.0245, 0.812, 0.8872], ["Ta", 0.0554, 0.9974, 0.3475], ["O", 0.9313, 0.9059, 0.448], ["O", 0.8214, 0.4376, 0.0957], ["O", 0.2317, 0.9425, 0.4368], ["O", 0.9273, 0.681, 0.3875], ["O", 0.6323, 0.4281, 0.9608], ["O", 0.9374, 0.062, 0.2425], ["Ta", 0.1502, 0.1265, 0.8275], ["Ta", 0.5235, 0.3466, 0.2816], ["O", 0.69, 0.7071, 0.472], ["O", 0.1962, 0.4308, 0.0709], ["O", 0.1799, 0.0386, 0.2075], ["O", 0.5698, 0.6549, 0.9027], ["O", 0.1749, 0.6007, 0.2572], ["O", 0.816, 0.6699, 0.9195], ["Ta", 0.5545, 0.3313, 0.8344], ["O", 0.3308, 0.1229, 0.7982], ["Y", 0.9318, 0.3398, 0.7195], ["O", 0.4479, 0.863, 0.3842], ["Ta", 0.448, 0.7387, 0.9679], ["O", 0.8133, 0.6617, 0.1681], ["Ta", 0.2873, 0.5019, 0.1897], ["Ta", 0.813, 0.813, 0.3891], ["Y", 0.0081, 0.4336, 0.9925], ["O", 0.0784, 0.13, 0.4258], ["O", 0.8407, 0.4282, 0.8728], ["Ta", 0.9191, 0.7371, 0.0321], ["O", 0.9228, 0.2537, 0.0377], ["O", 0.1925, 0.2565, 0.9281], ["Y", 0.4883, 0.1729, 0.5491], ["Ta", 0.1384, 0.249, 0.5069], ["Ta", 0.4288, 0.6192, 0.6936], ["Ta", 0.7752, 0.2957, 0.4836], ["O", 0.2911, 0.5196, 0.6677], ["O", 0.6189, 0.4853, 0.2274], ["O", 0.3847, 0.3359, 0.1513], ["O", 0.5788, 0.5005, 0.7458], ["O", 0.1716, 0.9755, 0.7539], ["O", 0.6007, 0.0299, 0.932], ["O", 0.1708, 0.6558, 0.4794], ["O", 0.454, 0.2223, 0.9587], ["O", 0.9609, 0.4833, 0.2885], ["O", 0.5195, 0.2613, 0.7074], ["Ta", 0.6648, 0.9439, 0.0769], ["Ta", 0.1791, 0.8162, 0.8294], ["O", 0.9803, 0.1554, 0.8407], ["O", 0.5593, 0.7332, 0.6709], ["Y", 0.9397, 0.0529, 0.038], ["O", 0.639, 0.2707, 0.1675], ["O", 0.8022, 0.3059, 0.3169], ["O", 0.1378, 0.021, 0.9805], ["O", 0.3825, 0.6081, 0.0893], ["O", 0.7547, 0.49, 0.4237], ["O", 0.7004, 0.2463, 0.8767], ["O", 0.4961, 0.1677, 0.3408], ["O", 0.7514, 0.1061, 0.0812], ["O", 0.2967, 0.2021, 0.5035], ["O", 0.3402, 0.6957, 0.8216], ["O", 0.7436, 0.3767, 0.6307], ["O", 0.7738, 0.884, 0.2367], ["O", 0.7729, 0.6004, 0.6897], ["O", 0.6839, 0.9277, 0.4457], ["O", 0.705, 0.1473, 0.5034], ["O", 0.1285, 0.2521, 0.6777], ["Ta", 0.6753, 0.5426, 0.5671], ["Ta", 0.0516, 0.558, 0.3884], ["O", 0.355, 0.0037, 0.0664], ["O", 0.319, 0.8167, 0.2319], ["O", 0.9355, 0.2705, 0.5414], ["O", 0.5735, 0.0051, 0.2014], ["Ta", 0.7531, 0.2925, 0.0283], ["O", 0.0241, 0.6088, 0.0444], ["Ta", 0.1876, 0.8919, 0.1306], ["Ta", 0.274, 0.7929, 0.4055], ["O", 0.0236, 0.8458, 0.1088], ["Ta", 0.318, 0.3331, 0.9909], ["O", 0.0666, 0.4715, 0.7949], ["O", 0.5107, 0.5528, 0.5459], ["O", 0.0155, 0.5012, 0.5658], ["O", 0.2481, 0.8016, 0.9946], ["Ta", 0.4311, 0.0433, 0.9171], ["O", 0.4291, 0.8937, 0.8633], ["O", 0.4882, 0.9765, 0.5888], ["O", 0.3676, 0.7389, 0.5636], ["Ta", 0.5426, 0.8483, 0.525], ["O", 0.8164, 0.8982, 0.0047]]}, "run_times": ["r²SCAN and HSE06 on the channel's crystal in our DFT code (8 atoms): 26 s on 16 vCPUs (Intel Xeon).", "melt, quench and vibrations of the glass with PET-MAD, 6 runs (99 atoms): 1,159 to 2,492 s each on 4 vCPUs (AMD EPYC, Intel Xeon).", "r²SCAN relaxation of the glass in our DFT code, 6 runs (99 atoms): 208 to 518 s each on 16 vCPUs (AMD EPYC, Intel Xeon).", "levels of the glass in our DFT code, once with HSE06 and twice with dielectric-dependent PBE0, 6 runs (99 atoms): 199 to 825 s each on 16 vCPUs (AMD EPYC, Intel Xeon).", "melt and quench of the insulator on the channel with PET-MAD, 10 runs (216 atoms): 879 to 1,238 s each on 16 vCPUs (AMD EPYC).", "r²SCAN relaxation of the stack in our DFT code, 10 runs (216 atoms): 100 to 479 s each on 16 vCPUs (Intel Xeon)."]}